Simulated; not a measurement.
{"formula": "SrCuAs", "space_group": "I4_1md", "property": "effective masses", "method": {"name": "r²SCAN without spin–orbit coupling or phonons, as the bare bands' conductivity masses, averaged over each edge's carriers at 300 K", "program": "The DFT code and BoltzTraP2 26.3.1"}, "notes": ["A carrier's mass is the harmonic mean over directions.", "The distance to the next band is the least at one k-point, among the states within 0.1 eV of the edge.", "Coordinates of k are in the reciprocal axes of the conventional cell."], "caution": "Some of these results are doubtful; see the notes after them.", "values": {"electron_mass_mₑ": 0.96, "electron_masses_by_direction_mₑ": {"in the ab plane": 0.65, "along c": 18}, "electron_density_of_states_mass_mₑ": 3.3, "effective_density_of_conduction_states_at_300_K_per_cm3": 1.5e+20, "conduction_bottom_at": "zone-boundary point k = (0.5, 0.5, 0)", "distance_to_the_next_conduction_band_eV": 0.0, "hole_mass_mₑ": 0.47, "hole_masses_by_direction_mₑ": {"in the ab plane": 0.58, "along c": 0.35}, "hole_density_of_states_mass_mₑ": 2.1, "effective_density_of_valence_states_at_300_K_per_cm3": 7.8e+19, "valence_top_at": "near k = (0.41, 0, 1)", "distance_to_the_next_valence_band_eV": 0.46}, "structure": {"cell": {"a": 4.278, "c": 14.64}, "sites": [["Sr", "4a", 0, 0, 0], ["Cu", "4a", 0, 0, 0.4156], ["As", "4a", 0, 0, 0.5833]], "relaxed_in": "r²SCAN", "starting_structure": "a calculated one from the Alexandria database"}, "ground_state": {"method": "r²SCAN", "program": "dft", "energy_above_hull_meV_per_atom": 53, "magnetic_order": "none"}, "notes_on_the_results": {"notes": ["Two bands meet at the conduction bottom, to within 5 meV.", "The gap of these bands, 0.20 eV, is well under HSE06's with spin–orbit coupling, 0.59, so their edges may be other states than the real ones, or have other shapes.", "The remaining notes are on the crystal's structure and ground state.", "The crystal lies 53 meV per atom above another structure of this formula, one from the Materials Project in space group P6_3/mmc.", "In r²SCAN, a gap as narrow as this crystal's is often half the real one, or less."], "on_the_method": {"known_error": "These bands' gap is far from HSE06's, which our tests don't cover, and a light band's mass can then be off by a factor of two or more."}}, "run_times": {"this_property": ["r²SCAN single point with band energies, 5 runs (6 atoms, 200 k-points): from 6 s (bands at 2 k-points) to 58 s (bands at 250 k-points) on 4 vCPUs (Intel Xeon), summing to 2.9 min.", "r²SCAN single point with band energies, 2 runs (6 atoms, 200 k-points, bands at 320 k-points): 9 to 11 s each on 16 vCPUs (Intel Xeon).", "BoltzTraP2, band interpolation and Boltzmann transport (6 atoms, 4 bands, 748 irreducible k-points): 23 s on 4 vCPUs (AMD EPYC).", "Together these used 18 vCPU-minutes."]}}